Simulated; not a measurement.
{"property": "hyperfine couplings of a paramagnetic defect, as ESR and ENDOR would see them", "host": "β-Ga₂O₃", "formula": "Ga2O3", "defect": "Mg on a site of Ga next to Si on a site of Ga", "symbol": "Mg_Ga–Si_Ga", "charge": 1, "spin_S": "1/2", "lies_on": "site 1 of Ga's 2 kinds (4 O at a mean 1.84 Å in the crystal) and site 2 of Ga's 2 kinds (6 O at a mean 2.00 Å in the crystal)", "method": "Every coupling is calculated by DFT, and not measured, in the plane-wave PAW program VASP 6.6.1 (a patched build), with the tensors as in Szász, Hornos, Marsman and Gali (Phys. Rev. B 88, 075202). Each is under its method's name: the screened hybrid HSE06; DD-PBE0, an unscreened hybrid with a share of 1/ε∞ = 0.265 of exact exchange (with ε∞ from r²SCAN in our DFT code); the meta-GGA r²SCAN; or the GGA PBEsol. With less exact exchange a trapped carrier tends to spread further. The cell has 170 sites, on r²SCAN's lattice from our DFT code, with the Γ point alone, a cutoff of 405 eV and the PAW files Ga_d_GW, Mg_pv, O and Si_GW. The starting structure and the spin came from an earlier search over sites, shapes and spins, in r²SCAN and HSE06 in our DFT code. HSE06 relaxed it at that spin, aiming at forces under 0.05 eV/Å. Each method was then made self-consistent at that one structure and spin, from HSE06's orbitals. The contact term includes VASP's perturbative term for the core's polarisation at O, which VASP finds with a GGA's potential in every method. It leaves out the frozen core's polarisation at Ga, Mg and Si. The calculation is scalar-relativistic, with no spin–orbit coupling, and so has no g shift and no orbital term. It has no vibrations either. Nuclear spins, moments and abundances are from EasySpin's table, after Stone (IAEA INDC(NDS)-0658 and 0650).", "lab_check": "For nuclei other than transition-metal guests' own, the method passed its check against 73 measured couplings of 45 centres: HSE06's median error in a coupling's size was 7%, with 65 within 30%. DD-PBE0's was 7%, r²SCAN's 10% and PBEsol's 19%. HSE06's median error in 16 measured quadrupole couplings' sizes was 8%, and 58 of 71 centres had the point group of their source's model. Signs weren't checked, and many of the measured values were read from abstracts or from others' tables. Another 8 measured centres have no finished calculation.", "known_error": "In tests in HSE06 on a few centres, the largest coupling of the atom with the most spin changed by up to 7% in a cell twice as large (5 centres, in SiC, AlN, Si₃N₄ and HfO₂), by up to 3% with a higher cutoff and finer grids (9 centres), and by under 1% when relaxed further (10). In the first two of those tests, weaker couplings changed by up to 11% and 6%. All of those were at the Γ point. For five more centres in smaller cells of InGaZnO₄, In₂O₃ and ZnO, three of them at a mean-value point, the higher cutoff and finer grids changed none by over 4%. In narrower gaps the spin reaches further, and the errors are larger: for Se⁺ in Si, in PBEsol, 512 sites on a mesh changed the nearest Si's coupling by about 20%, and a weaker one by over a factor of two. Each PAW file was tested on a few small radicals or free ions, against all-electron X2C in PySCF in the same functional, with the coupling's operator by our own code. Each isotope below has VASP's error in a for the worst test with s-like spin, and for the worst with pure p or d spin, whose a comes from polarisation alone, where there was such a test. Those errors are percentages of the all-electron HSE06 value, and a positive one lies on the side away from zero. With p or d spin, much of r²SCAN's and PBEsol's difference from HSE06 in a is this error in the core's treatment, so b and the atoms' spins compare the functionals more fairly. The field gradients weren't tested in that way. Quadrupole couplings of B, Zn, Ga, Ge and In may be somewhat off. Searching 61 defects again, with three times the random moves, found a lower state at 7 of their 183 stable charges (4%).", "definitions": "Couplings are for H = S·A·I, with the state's whole spin S, and include the sign of the isotope's magnetic moment. The isotropic part a is the contact term. The axial part b is half of the dipolar principal value of largest size, so an axial tensor has a + 2b along its axis and a − b across it. At g = 2, 28.0 MHz splits a line by 1 mT. Vzz is the electric field gradient's principal value of largest size, and η is |Vxx − Vyy|/|Vzz|. In the methods other than HSE06, b and Vzz are from the principal values whose axes lie nearest to HSE06's. An atom's spin is the net spin, in electrons, of all the space that is nearer to it than to any other atom, so a vacancy's is shared among its neighbours. The parts by angular momentum are those within its PAW sphere, which misses much of a diffuse orbital and can take in some of a neighbour's. Places are in Å from the defect's middle. They and the axes are in the Cartesian frame of the primitive cell below. A small v is a vacancy.", "structure_in_HSE06": {"in_words": "One Mg lies on a 6-fold site of Ga, with 6 O at 2.00 to 2.14 Å. One Si lies on a 4-fold site of Ga, with 4 O at 1.64 to 1.66 Å. Those two atoms are 3.30 Å apart.", "atoms_as_element_x_y_z_spin": ["Mg 1.44 -0.72 0.36 0.00", "Si -1.44 0.72 -0.36 0.00", "O -0.57 -0.65 -0.12 0.01", "O -1.86 0.73 -1.96 0.00", "O -0.55 2.08 -0.09 0.00", "O -2.66 0.73 0.77 0.00", "O 1.86 0.78 -0.89 0.00", "O 1.32 0.81 1.73 0.00", "O 3.40 -0.82 0.99 0.01", "O 1.30 -2.38 1.68 0.00", "O 1.74 -2.37 -0.97 0.88"]}, "spin_on_all_atoms_by_element": {"HSE06": {"Ga": -0.01, "Mg": 0.0, "O": 1.02, "Si": 0.0}, "DD-PBE0": {"Ga": -0.01, "Mg": 0.0, "O": 1.02, "Si": 0.0}, "r²SCAN": {"Ga": -0.02, "Mg": 0.0, "O": 1.02, "Si": 0.0}, "PBEsol": {"Ga": -0.02, "Mg": 0.0, "O": 1.02, "Si": 0.0}}, "isotopes": {"²⁵Mg": {"I": "5/2", "γ/2π_MHz/T": -2.608, "Q_barn": 0.199, "natural_abundance_percent": 10.0, "tests_on_radicals": {"with s-like spin": {"all_electron_a_in_HSE06_MHz": -177, "VASP's_error_percent": {"HSE06": 0, "r²SCAN": -6, "PBEsol": 0}}, "VASP's_error_in_b_in_HSE06_percent": 1}}, "²⁹Si": {"I": "1/2", "γ/2π_MHz/T": -8.465, "natural_abundance_percent": 4.6832, "tests_on_radicals": {"with s-like spin": {"all_electron_a_in_HSE06_MHz": -416, "VASP's_error_percent": {"HSE06": 1, "r²SCAN": -5, "PBEsol": 2}}, "with pure p spin": {"all_electron_a_in_HSE06_MHz": -145, "VASP's_error_percent": {"HSE06": 3, "r²SCAN": -15, "PBEsol": 8}}, "VASP's_error_in_b_in_HSE06_percent": -1}}, "¹⁷O": {"I": "5/2", "γ/2π_MHz/T": -5.774, "Q_barn": -0.0256, "natural_abundance_percent": 0.038, "tests_on_radicals": {"with s-like spin": {"all_electron_a_in_HSE06_MHz": -275, "VASP's_error_percent": {"HSE06": 3, "r²SCAN": 15, "PBEsol": 6}}, "with pure p spin": {"all_electron_a_in_HSE06_MHz": -58.8, "VASP's_error_percent": {"HSE06": 5, "r²SCAN": 69, "PBEsol": 19}}, "VASP's_error_in_b_in_HSE06_percent": 2}}, "⁶⁹Ga": {"I": "3/2", "γ/2π_MHz/T": 10.248, "Q_barn": 0.171, "natural_abundance_percent": 60.108, "tests_on_radicals": {"with s-like spin": {"all_electron_a_in_HSE06_MHz": 1783, "VASP's_error_percent": {"HSE06": -1, "r²SCAN": -3, "PBEsol": 0}}, "with pure p spin": {"all_electron_a_in_HSE06_MHz": -310, "VASP's_error_percent": {"HSE06": 22, "r²SCAN": 31, "PBEsol": 5}}, "VASP's_error_in_b_in_HSE06_percent": -2}}}, "about_the_shells": "No symmetry was imposed on the runs. The approximate point group has those of the crystal's operations that keep the nearby atoms within 0.07 Å (0.2 Å in a flexible network, if its bonds match), and the main spins and their couplings within 15%, in HSE06 or on a mesh if one was run. Spins and tensors are averaged over it, since the supercell and its k-point often have less symmetry than the defect. Where they split like nuclei by more than that, the group found is too low. A shell is the nuclei of one element that lie about as far from the defect's middle and whose principal values match within about 5% of the largest, by symmetry or by chance. Its values are their mean, and its place, neighbours and axis are those of one of them. Only the defect's own atoms, those with the most spin and the most strongly coupled are given, and none that lies nearly as close to the defect's image in the next cell. The values are for one frozen structure, whose spin can be gathered on fewer atoms than ESR finds. A real centre that hops or tunnels between like distortions shows their average, and one on another of the host's sites may differ.", "approximate_point_group": "C1", "shells": [{"nucleus": "²⁵Mg", "count": 1, "role": "the defect's own", "place_Å": "1.44 -0.72 0.36", "from_the_nearest_atom_with_the_most_spin_Å": 2.14, "neighbours": "6 O at 2.00 to 2.14 Å", "spin_on_each_atom": {"HSE06": -0.003, "DD-PBE0": -0.003, "r²SCAN": -0.004, "PBEsol": -0.002}, "spin_in_its_sphere_in_HSE06": {"s": -0.001, "p": -0.001}, "isotropic_a_MHz": {"HSE06": 1.73, "DD-PBE0": 1.71, "r²SCAN": 1.68, "PBEsol": 1.5}, "axial_b_MHz": {"HSE06": -0.27, "DD-PBE0": -0.27, "r²SCAN": -0.19, "PBEsol": -0.15}, "principal_values_in_HSE06_MHz": [2.0, 1.99, 1.2], "axis_of_b_in_HSE06": "-0.12 0.78 0.61", "quadrupole_coupling_eQVzz/h_MHz": {"HSE06": 4.81, "DD-PBE0": 4.83, "r²SCAN": 4.08, "PBEsol": 3.12}, "η_in_HSE06": 0.96}, {"nucleus": "²⁹Si", "count": 1, "role": "the defect's own", "place_Å": "-1.44 0.72 -0.36", "from_the_nearest_atom_with_the_most_spin_Å": 4.48, "neighbours": "4 O at 1.64 to 1.66 Å", "spin_on_each_atom": {"HSE06": 0.0, "DD-PBE0": 0.0, "r²SCAN": 0.0, "PBEsol": 0.0}, "isotropic_a_MHz": {"HSE06": 0.04, "DD-PBE0": 0.02, "r²SCAN": 0.25, "PBEsol": 0.22}, "axial_b_MHz": {"HSE06": -0.22, "DD-PBE0": -0.22, "r²SCAN": -0.19, "PBEsol": -0.14}, "principal_values_in_HSE06_MHz": [-0.39, 0.28, 0.25], "axis_of_b_in_HSE06": "-0.61 0.79 0.01"}, {"nucleus": "¹⁷O", "count": 1, "role": "the one with the most spin in HSE06", "place_Å": "1.74 -2.37 -0.97", "neighbours": "2 Ga at 1.92 to 2.09 Å and 1 Mg at 2.14 Å", "spin_on_each_atom": {"HSE06": 0.882, "DD-PBE0": 0.892, "r²SCAN": 0.742, "PBEsol": 0.531}, "spin_in_its_sphere_in_HSE06": {"s": 0.013, "p": 0.698}, "isotropic_a_MHz": {"HSE06": -51.9, "DD-PBE0": -53.2, "r²SCAN": -90.8, "PBEsol": -21.2}, "core's_part_of_a_in_HSE06_MHz": 110, "axial_b_MHz": {"HSE06": -130, "DD-PBE0": -131, "r²SCAN": -111, "PBEsol": -77.0}, "principal_values_in_HSE06_MHz": [-311, 79.1, 76.7], "axis_of_b_in_HSE06": "0.99 0.09 -0.04", "quadrupole_coupling_eQVzz/h_MHz": {"HSE06": -14.2, "DD-PBE0": -14.5, "r²SCAN": -11.4, "PBEsol": -6.49}, "η_in_HSE06": 0.39}, {"nucleus": "⁶⁹Ga", "count": 1, "place_Å": "1.31 -2.32 -2.84", "from_the_nearest_atom_with_the_most_spin_Å": 1.92, "neighbours": "4 O at 1.81 to 1.92 Å", "spin_on_each_atom": {"HSE06": -0.006, "DD-PBE0": -0.005, "r²SCAN": -0.007, "PBEsol": -0.004}, "spin_in_its_sphere_in_HSE06": {"s": -0.005, "p": -0.01, "d": 0.005}, "isotropic_a_MHz": {"HSE06": -76.4, "DD-PBE0": -75.8, "r²SCAN": -78.6, "PBEsol": -61.0}, "axial_b_MHz": {"HSE06": 2.01, "DD-PBE0": 2.05, "r²SCAN": 1.59, "PBEsol": 1.4}, "principal_values_in_HSE06_MHz": [-80.0, -76.7, -72.4], "quadrupole_coupling_eQVzz/h_MHz": {"HSE06": 36.3, "DD-PBE0": 36.7, "r²SCAN": 31.8, "PBEsol": 27.2}, "η_in_HSE06": 0.13}, {"nucleus": "⁶⁹Ga", "count": 1, "place_Å": "1.45 -3.92 0.41", "from_the_nearest_atom_with_the_most_spin_Å": 2.09, "neighbours": "6 O at 1.94 to 2.09 Å", "spin_on_each_atom": {"HSE06": -0.006, "DD-PBE0": -0.006, "r²SCAN": -0.007, "PBEsol": -0.005}, "spin_in_its_sphere_in_HSE06": {"s": -0.003, "p": -0.005}, "isotropic_a_MHz": {"HSE06": -43.9, "DD-PBE0": -43.3, "r²SCAN": -45.1, "PBEsol": -40.9}, "axial_b_MHz": {"HSE06": -0.44, "DD-PBE0": -0.42, "r²SCAN": -0.65, "PBEsol": -0.4}, "principal_values_in_HSE06_MHz": [-44.8, -43.8, -43.1], "quadrupole_coupling_eQVzz/h_MHz": {"HSE06": 19.8, "DD-PBE0": 20.0, "r²SCAN": 17.0, "PBEsol": 14.0}, "η_in_HSE06": 0.12}, {"nucleus": "¹⁷O", "count": 1, "place_Å": "-0.42 -3.76 -0.08", "from_the_nearest_atom_with_the_most_spin_Å": 2.72, "neighbours": "3 Ga at 1.85 to 1.94 Å", "spin_on_each_atom": {"HSE06": 0.043, "DD-PBE0": 0.041, "r²SCAN": 0.065, "PBEsol": 0.075}, "spin_in_its_sphere_in_HSE06": {"s": 0.001, "p": 0.039}, "isotropic_a_MHz": {"HSE06": -8.76, "DD-PBE0": -8.99, "r²SCAN": -10.8, "PBEsol": -5.59}, "core's_part_of_a_in_HSE06_MHz": 6.47, "axial_b_MHz": {"HSE06": -8.08, "DD-PBE0": -7.67, "r²SCAN": -11.4, "PBEsol": -12.0}, "principal_values_in_HSE06_MHz": [-24.9, -0.82, -0.54], "axis_of_b_in_HSE06": "0.69 0.44 -0.57", "quadrupole_coupling_eQVzz/h_MHz": {"HSE06": 6.79, "DD-PBE0": 6.81, "r²SCAN": 6.23, "PBEsol": 5.9}, "η_in_HSE06": 0.02}, {"nucleus": "⁶⁹Ga", "count": 1, "place_Å": "-1.41 -5.33 -0.34", "from_the_nearest_atom_with_the_most_spin_Å": 4.36, "neighbours": "4 O at 1.83 to 1.87 Å", "spin_on_each_atom": {"HSE06": 0.001, "DD-PBE0": 0.001, "r²SCAN": 0.001, "PBEsol": 0.001}, "spin_in_its_sphere_in_HSE06": {"p": 0.001, "d": 0.001}, "isotropic_a_MHz": {"HSE06": -5.79, "DD-PBE0": -5.02, "r²SCAN": -10.8, "PBEsol": -7.55}, "axial_b_MHz": {"HSE06": 1.37, "DD-PBE0": 1.33, "r²SCAN": 1.45, "PBEsol": 1.21}, "principal_values_in_HSE06_MHz": [-7.36, -6.94, -3.05], "axis_of_b_in_HSE06": "0.52 0.82 0.22", "quadrupole_coupling_eQVzz/h_MHz": {"HSE06": 17.1, "DD-PBE0": 17.1, "r²SCAN": 16.9, "PBEsol": 16.9}, "η_in_HSE06": 0.96}, {"nucleus": "⁶⁹Ga", "count": 1, "place_Å": "-1.47 -2.26 -0.34", "from_the_nearest_atom_with_the_most_spin_Å": 3.27, "neighbours": "4 O at 1.82 to 1.86 Å", "spin_on_each_atom": {"HSE06": -0.001, "DD-PBE0": -0.001, "r²SCAN": -0.002, "PBEsol": -0.001}, "spin_in_its_sphere_in_HSE06": {"p": -0.001}, "isotropic_a_MHz": {"HSE06": -4.48, "DD-PBE0": -4.26, "r²SCAN": -7.46, "PBEsol": -8.9}, "axial_b_MHz": {"HSE06": 0.39, "DD-PBE0": 0.4, "r²SCAN": 0.38, "PBEsol": 0.34}, "principal_values_in_HSE06_MHz": [-5.03, -4.72, -3.7], "axis_of_b_in_HSE06": "0.97 0.14 -0.21", "quadrupole_coupling_eQVzz/h_MHz": {"HSE06": -23.4, "DD-PBE0": -23.4, "r²SCAN": -22.8, "PBEsol": -22.6}, "η_in_HSE06": 0.89}], "agreement_between_methods": {"about": "Each is against HSE06. The overlap is 1 − Σ|s − s′|/Σ(|s| + |s′|) over all atoms, and is 1 where their spins are the same. The counts and the mean are over the shells above that have a principal value of 5 MHz or more in HSE06, and the mean is of the changes' sizes, in the principal value whose axis lies nearest to that of HSE06's largest. DD-PBE0 has nearly HSE06's share of exact exchange in this host, so their agreement is little test.", "DD-PBE0": {"overlap_of_the_atoms'_spins": 0.99, "shells_with_the_same_sign_of_a": "6 of 6", "same_strongest_shell": true, "mean_change_in_the_largest_principal_value_percent": 3}, "r²SCAN": {"overlap_of_the_atoms'_spins": 0.86, "shells_with_the_same_sign_of_a": "6 of 6", "same_strongest_shell": true, "mean_change_in_the_largest_principal_value_percent": 29}, "PBEsol": {"overlap_of_the_atoms'_spins": 0.66, "shells_with_the_same_sign_of_a": "6 of 6", "same_strongest_shell": true, "mean_change_in_the_largest_principal_value_percent": 34}}, "host_crystal": {"space_group": "C2/m", "primitive_cell_Å": ["0.0000 3.0398 0.0000", "-1.3888 0.0000 5.6410", "6.1283 -1.5199 0.0022"], "supercell_matrix": [[-2, -2, -1], [-4, 1, 0], [1, -1, -2]], "nearest_image_Å": 12.6}, "run_times": ["a rough start in PBEsol or PBEsol+U, an HSE06 relaxation, and the couplings in HSE06 and then in the three other methods, in VASP (170 atoms): 7,300 s on 32 vCPUs (Intel Xeon)."]}